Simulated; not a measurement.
{"formula": "Mg3MnSe4", "space_group": "P-43m", "property": "electric field gradients and quadrupole couplings", "method": {"name": "r²SCAN+rVV10", "program": "dft", "known_error": "In our tests on 74 crystals, none a known magnet or with a U, 83 quadrupole couplings lay typically 10% from the measured ones, but small ones can be far off, and in four salts with nearly degenerate d orbitals Fe's Mössbauer splittings were mostly 1.6 to 3 times too large."}, "notes": ["The gradients are for atoms at rest. Vzz is the tensor's principal value of largest size. A coupling is the size of eQVzz/h, for the isotope's tabulated quadrupole moment Q (Stone, IAEA, INDC(NDS)-0833, 2021).", "The remaining notes are on the crystal's structure and ground state.", "Without a U, the gap in r²SCAN+rVV10 of a compound with moments on an open d shell can be several times too narrow.", "r²SCAN+rVV10 can choose the wrong magnetic order, or give one to a crystal that really has none."], "structure": {"cell": {"a": 5.908}, "sites": [["Mg", "3c", 0, 0.5, 0.5], ["Mn", "1a", 0, 0, 0], ["Se", "4e", 0.2482, 0.2482, 0.2482]], "relaxed_in": "r²SCAN+rVV10", "starting_structure": "a calculated one, made by putting other elements into a structure from the Materials Project or the Crystallography Open Database and relaxing it with the learned potential PET-OMat"}, "values": {"sites": {"Mg": {"Vzz_1e21_V_per_m2": 0.042, "asymmetry": 0.0, "Vzz_axis": "along ⟨100⟩", "isotope": "25Mg", "quadrupole_coupling_size_MHz": 0.203, "highest_NQR_line_MHz": 0.061}, "Mn": {"Vzz_1e21_V_per_m2": 0.011, "asymmetry": 0.0, "isotope": "55Mn", "quadrupole_coupling_size_MHz": 0.086, "highest_NQR_line_MHz": 0.026}, "Se": {"Vzz_1e21_V_per_m2": 2.18, "asymmetry": 0.0}}}, "ground_state": {"method": "r²SCAN+rVV10", "program": "dft", "energy_above_hull_meV_per_atom": 33, "magnetic_order": "antiferromagnetic"}, "notes_on_the_results": {"notes": ["Among the atoms of Mg, Vzz lies along 3 different directions.", "The gradients are those of the magnetic state, whose order, uneven filling of the orbitals or slight distortion can give a site a gradient or an asymmetry that the structure's symmetry forbids. Where it makes a site's atoms differ, the largest is given. Vzz runs from +0.040 to +0.042 at Mg. An NQR line leaves out the hyperfine field of that order, which would split it."]}, "run_times": {"this_property": ["r²SCAN+rVV10 single point with electric field gradients (16 atoms, 128 k-points, spin-polarised): 20 s on 16 vCPUs (AMD EPYC)."]}}